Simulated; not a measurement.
{"reaction": "IrF5 + NH3 → IrF4(NH2) + HF", "what": "Exchange of F in iridium pentafluoride with NH3, in the gas", "ligands": {"NH2": "amido"}, "about": "Each species is calculated as one uncharged molecule in vacuum, in its lowest form found, whatever its form in a real solid, liquid or vapour. Molecules are chosen to fill series, and some have never been made.", "series": ["Exchange of F in MF5 with NH3, in the gas", "Exchange of F in IrF5 with a co-reactant, in the gas"], "method": {"program": "The DFT code, in Gaussian basis sets, with all electrons and scalar relativity (X2C).", "structures": "Shapes, conformers and spins were searched with the learned potential OrbMol-v2. The lowest few of each spin were then relaxed in PBE0-D3(BJ), which also gave the harmonic vibrations. That used x2c-TZVPPall on C and H, and the energies' basis on other atoms.", "energies": "Single points on those structures, each with a search for lower electronic states, in x2c-TZVPPall (quadruple zeta from K on) with added diffuse functions, and with no counterpoise correction. Open shells are unrestricted, and so is a singlet where that lowers it. Each species has the spin that is lowest in ωB97M-V, which is the main method. ωB97M(2) is a double hybrid. Its second-order term can fail badly for a partly filled d shell, above all in the first row.", "CCSD(T)": "On restricted Hartree–Fock orbitals, in x2c-TZVPPall, plus MP2's change on going to x2c-QZVPPall with added diffuse functions. Hf to Hg instead have cc-pwCVTZ-PP and cc-pwCVQZ-PP, with core potentials. The valence is correlated, with any shells just under it, and the rest is frozen. It isn't extrapolated to a complete basis.", "thermal_terms": "An ideal gas at 1 bar, of rigid rotors with PBE0-D3(BJ)'s unscaled harmonic vibrations. The entropy of modes under about 100 cm⁻¹ is damped by Grimme's formula. Only one conformer counts, so entropies and free energies of floppy molecules are rough. All the methods share these terms, and the spin–orbit shift.", "charges_and_bond_orders": "Intrinsic charges and spin populations come from the DFT code's own form of intrinsic atomic orbitals, and bond orders are Wiberg–Mayer indices in similar orbitals.", "spin_orbit_coupling": "Its shift is that of self-consistent two-component PBE0, in a triple-zeta basis with spin–orbit core potentials on heavy atoms. A light degenerate radical has its first-order lowering instead, and a free F, Cl or Br atom has its hydride's shift plus that lowering (an atom's from the DFT code's built-in PBE atom)."}, "check_against_measurements": "This reaction counts as unchecked, as the check had too few cases like it. On 30 measured exchange enthalpies (nearly all the mean, per ligand, of replacing all of a centre's halides, methyls or hydrides with HF or water), ωB97M-V is off by a mean of 5 kJ/mol (11%), and passes the marks that were set beforehand.", "check_of_the_search": "Of 139 random reactions that were searched again, with 2.5 times the effort and other random starts, 0 of 263 species and 2 of 32 saddles came out over 4 kJ/mol lower. The largest fall in a barrier was 41 kJ/mol (13%). The reaction enthalpies moved by a mean of 0.1 kJ/mol (0.04%). That leaves out 1 whose repeat hadn't ended.", "doubts": ["Some of these results are doubtful; see the notes after them."], "products_less_reactants": {"enthalpy_at_298_K_kJ_per_mol": {"ωB97M-V": -134.4, "PBE0-D3(BJ)": -127.2, "r²SCAN-D4": -102.7, "ωB97M(2)": -147.5, "CCSD(T)": -158.1}, "agreement": "The 5 values agree on its sign. They span 55 kJ/mol, or 41% of ωB97M-V's.", "its_parts_kJ_per_mol": {"ωB97M-V electronic energy": -148.5, "spin–orbit shift": 14.8, "PBE0-D3(BJ) zero-point energy": 0.3, "heating to 298 K": -1.0}, "PBE0-D3(BJ)_entropy_at_298_K_J_per_mol_K": -28, "ωB97M-V_Gibbs_energy_at_1_bar_kJ_per_mol": {"298 K": -126, "500 K": -121, "700 K": -117}, "D3(BJ)_dispersion's_part_of_PBE0's_value_kJ_per_mol": -3.1}, "barrier": {"path": "One step, in the reactant's spin, in which one molecule of the co-reactant binds to the centre, and passes a hydrogen to the leaving ligand's donor atom. No other mechanism was searched, and one may be faster. No saddle in the product's spin was searched, nor the crossing to it, so the real rate may be higher or lower by powers of ten. Any complex of the two reactants isn't calculated here. Where a Lewis acid meets a base such as NH3 or H2O, the barrier from their complex can be higher by 100 kJ/mol or more.", "search": "It's the lowest found in 16 tries with the learned potential OrbMol-v2, refined in PBE0-D3(BJ). It was followed downhill to both sides in PBE0-D3(BJ) too. ", "check_against_measurements": "This kind of step is unchecked, as the check had no such case. A check on 9 measured activation energies (of β-hydride elimination from alkyls of B, Al and Ga, and of the decay of SiH4, Si2H6 and GeH4) missed its marks, as only 5 gave a saddle in PBE0. With ωB97M-V added for such saddles, 9 of the same cases give one, and ωB97M-V is off by a mean of 10 kJ/mol (6.3%), and most on Si2H6, whose saddle lies under its products. Its changes between like molecules are 83% off, and too few are clear for a verdict.", "notes": ["The saddle lies below the separate reactants, which first bind to each other.", "The saddle is a triplet, and leads to products of that spin or to their complex. Reaching the singlet product needs a change of spin, and a saddle in that spin may lie lower."], "from_the_separate_reactants_to_the_saddle_without_tunnelling": {"enthalpy_at_298_K_kJ_per_mol": {"ωB97M-V": -115.8, "PBE0-D3(BJ)": -118.1, "r²SCAN-D4": -117.9, "ωB97M(2)": -116.7, "CCSD(T)": -120.8}, "agreement": "The 5 values agree on its sign. They span 5 kJ/mol, or 4% of ωB97M-V's.", "its_parts_kJ_per_mol": {"ωB97M-V electronic energy": -121.9, "spin–orbit shift": 8.4, "PBE0-D3(BJ) zero-point energy": 4.0, "heating to 298 K": -6.4}, "PBE0-D3(BJ)_entropy_at_298_K_J_per_mol_K": -165, "ωB97M-V_Gibbs_energy_at_1_bar_kJ_per_mol": {"298 K": -67, "500 K": -34, "700 K": -2}, "D3(BJ)_dispersion's_part_of_PBE0's_value_kJ_per_mol": -7.8}, "saddle_in_PBE0-D3(BJ)": {"imaginary_wavenumber_cm⁻¹": 215, "breaking": [{"bond": "N–H", "length_Å": 1.679, "order": 0.21}, {"bond": "Ir–F", "length_Å": 2.142, "order": 0.23}], "forming": [{"bond": "F–H", "length_Å": 0.989, "order": 0.55}, {"bond": "Ir–N", "length_Å": 1.93, "order": 0.81}], "moving_hydrogen's_intrinsic_charge_e": 0.46, "centre's_intrinsic_charge_e": 2.1, "atoms_Å": "Ir 0.000 0.000 0.000; F -0.957 -1.569 0.316; F -1.200 1.020 1.033; F 1.265 -0.903 -1.064; F -0.880 0.527 -1.519; F 1.159 -0.424 1.750; N 1.277 1.436 0.183; H 1.595 0.424 1.485; H 2.012 1.480 -0.512; H 0.905 2.344 0.431"}}, "rates": {"method": "Transition-state theory for this one path, with no tunnelling or recrossing, for a free precursor molecule in 100 Pa of the co-reactant. It's capped where the step or its reverse would outrun the collisions of hard spheres 5 Å across. Where the two bind by over about 90 kJ/mol, most of the precursor can be held as their complex, and reacts more slowly than this. No saddle in the product's spin was searched, nor the crossing to it, so the real rate may be higher or lower by powers of ten. It's the forward rate alone, in the high-pressure limit, so a small molecule at a reactor's pressure can be far slower, and a surface far faster. The rates aren't checked against measurements, and an error of 10 kJ/mol changes one 8-fold at 300 °C. The methods share their entropies, whose error can be tenfold too, and isn't in the spread.", "200 °C": "In every method it's at the cap that the reactants' meeting sets, 10^7.0 per s, so the energies don't limit it.", "300 °C": "In every method it's at the cap that the reactants' meeting sets, 10^6.9 per s, so the energies don't limit it.", "400 °C": "In every method it's at the cap that the reactants' meeting sets, 10^6.9 per s, so the energies don't limit it."}, "species": [{"species": "IrF5", "name": "iridium pentafluoride", "formula": "F5Ir", "spin": "triplet", "⟨S²⟩_in_ωB97M-V": 2.007, "spins_tried": ["singlet", "triplet", "quintet"], "electronic_energies_of_other_low_spins_over_this_one_kJ_per_mol": {"quintet": {"ωB97M-V": 28.1, "PBE0-D3(BJ)": 16.7, "r²SCAN-D4": 2.6, "ωB97M(2)": 34.9}, "broken-symmetry singlet (a mixture of spins, with ⟨S²⟩ = 1.00 in ωB97M-V)": {"ωB97M-V": 27.1, "PBE0-D3(BJ)": 26.5, "r²SCAN-D4": 23.0, "ωB97M(2)": 27.0}}, "starts_relaxed": {"by the learned potential": 54, "by DFT, until clearly higher": 16}, "in_PBE0-D3(BJ)": {"bonds_to_the_centre": [{"ligand": "F", "count": 3, "distances_Å": {"Ir–F": 1.818}, "bond_order": 0.86, "relaxed_force_constant_N_per_m": 552, "ligand's_intrinsic_charge_e": -0.34}, {"ligand": "F", "count": 2, "distances_Å": {"Ir–F": 1.877}, "bond_order": 0.61, "relaxed_force_constant_N_per_m": 464, "ligand's_intrinsic_charge_e": -0.51}], "angles_degrees": {"F–Ir–F": [90, 91, 98, 163, 177]}, "centre's_charge_e": {"intrinsic": 2.22, "Bader": 2.49}, "centre's_intrinsic_spin_population": 1.33, "dipole_moment_D": 1.26, "highest_filled_level_eV": -9.49, "orbital_gap_eV": 3.0, "zero_point_energy_kJ_per_mol": 29.1, "entropy_at_298_K_J_per_mol_K": 371, "strongest_harmonic_infrared_bands_[cm⁻¹,km/mol]": [[225, 13], [254, 12], [684, 208], [724, 208], [746, 16]], "atoms_Å": "Ir 0.000 0.000 0.000; F -1.125 -1.407 0.247; F -1.110 1.123 1.014; F 1.168 -1.052 -1.025; F -0.740 0.660 -1.533; F 1.068 -0.249 1.460"}}, {"species": "NH3", "name": "ammonia", "formula": "H3N", "smiles": "N", "spin": "singlet"}, {"species": "IrF4(NH2)", "name": "amidotetrafluoroiridium", "formula": "H2F4IrN", "spin": "singlet", "spins_tried": ["singlet", "triplet", "quintet"], "electronic_energies_of_other_low_spins_over_this_one_kJ_per_mol": {"triplet": {"ωB97M-V": 10.8, "PBE0-D3(BJ)": -0.9, "r²SCAN-D4": -10.2, "ωB97M(2)": 20.9}}, "starts_relaxed": {"by the learned potential": 58, "by DFT, until clearly higher": 17}, "in_PBE0-D3(BJ)": {"bonds_to_the_centre": [{"ligand": "F", "count": 2, "distances_Å": {"Ir–F": 1.82}, "bond_order": 0.7, "relaxed_force_constant_N_per_m": 530, "ligand's_intrinsic_charge_e": -0.43}, {"ligand": "F", "count": 2, "distances_Å": {"Ir–F": 1.94}, "bond_order": 0.47, "relaxed_force_constant_N_per_m": 372, "ligand's_intrinsic_charge_e": -0.62}, {"ligand": "NH2", "count": 1, "distances_Å": {"Ir–N": 1.763}, "bond_order": 1.36, "relaxed_force_constant_N_per_m": 691, "ligand's_intrinsic_charge_e": 0.12}], "angles_degrees": {"F–Ir–F": [90, 131, 178], "F–Ir–N": [89, 114]}, "centre's_charge_e": {"intrinsic": 1.98, "Bader": 2.24}, "dipole_moment_D": 4.46, "highest_filled_level_eV": -8.26, "orbital_gap_eV": 3.63, "zero_point_energy_kJ_per_mol": 95.2, "entropy_at_298_K_J_per_mol_K": 362, "strongest_harmonic_infrared_bands_[cm⁻¹,km/mol]": [[616, 183], [694, 169], [738, 108], [3458, 105], [3611, 83]], "atoms_Å": "Ir 0.000 0.000 0.000; F 0.666 -1.405 -0.946; F -1.128 -1.205 1.020; F 0.573 0.785 1.539; F 1.084 1.227 -1.041; N -1.449 0.724 -0.694; H -2.363 0.373 -0.422; H -1.358 1.485 -1.362"}}, {"species": "HF", "name": "hydrogen fluoride", "formula": "HF", "smiles": "F", "spin": "singlet"}], "notes_on_the_results": {"doubts": ["The methods disagree on the spin of IrF4(NH2): the triplet is lower in r²SCAN-D4. Every value is for the singlet."]}, "run_times": ["search over shapes, conformers and spins, with the learned potential OrbMol-v2, 4 runs (2 to 8 atoms): 10 to 64 s each on 4 vCPUs (AMD EPYC).", "PBE0-D3(BJ) relaxations and vibrations, in the DFT code, 4 runs (2 to 8 atoms): 4 to 4,718 s each on 4 vCPUs (AMD EPYC).", "single points in four functionals, with PBE0's charges and bond orders, in the DFT code, 7 runs (2 to 8 atoms): 9 to 245 s each on 4 vCPUs (AMD EPYC).", "PBE0 single points without and with spin–orbit coupling, in the DFT code, 5 runs (2 to 10 atoms): 3 to 70 s each on 4 vCPUs (AMD EPYC).", "CCSD(T) in a triple-zeta basis, and MP2 in a quadruple-zeta one, in the DFT code, 2 runs (6 to 8 atoms): 62 to 628 s each on 16 vCPUs (AMD EPYC).", "CCSD(T) in a triple-zeta basis, and MP2 in a quadruple-zeta one, in the DFT code, 2 runs (2 to 4 atoms): 3 s each on 4 vCPUs (AMD EPYC).", "search for the saddle point, with the learned potential OrbMol-v2 (10 atoms): 87 s on 4 vCPUs (AMD EPYC).", "PBE0-D3(BJ) saddle search and vibrations, in the DFT code (10 atoms): 2,330 s on 8 vCPUs (Intel Xeon).", "single points in four functionals, with PBE0's charges and bond orders, in the DFT code (10 atoms): 145 s on 8 vCPUs (AMD EPYC).", "CCSD(T) in a triple-zeta basis, and MP2 in a quadruple-zeta one, in the DFT code, in which at least one calculation stopped for want of memory (10 atoms): 171 s on 16 vCPUs (AMD EPYC).", "CCSD(T) in a triple-zeta basis, and MP2 in a quadruple-zeta one, in the DFT code (10 atoms): 829 s on 32 vCPUs (AMD EPYC)."]}